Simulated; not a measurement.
{"formula": "Cs2SnBr5F", "space_group": "I4mm", "property": "relaxed structure and formation energy", "method": {"name": "r²SCAN+rVV10", "program": "dft"}, "notes": ["A learned potential took the relaxation's first steps, and DFT finished it. No distortion of lower symmetry was looked for, except any that an order of spins or orbitals brings, so the crystal may be unstable against one.", "The values with spin–orbit coupling rest on a further run, with no atom moved. All the others leave it out.", "The hull is built from a list of measured and predicted phases of these elements, in the same method. Most of those were relaxed by a learned potential and then loosely by DFT, which in a few left the potential's cell as it was.", "A label such as Br1 counts that element's sites, in the structure's order.", "The formation energy is relative to bcc Cs, grey Sn, solid Br₂ and F₂ molecules.", "Our list of phases has no other structure of this formula, so none was compared.", "The gap of a halide in r²SCAN+rVV10 is typically 25 to 35% too narrow, by our tests."], "values": {"formation_energy_eV_per_atom": -1.696, "energy_above_hull_meV_per_atom": 31, "cohesive_energy_eV_per_atom": 3.18, "band_gap_eV": 2.11, "gap_is_direct": true, "least_direct_gap_eV": 2.11, "density_g_per_cm3": 4.4, "volume_Å3_per_atom": 33.71, "magnetic_order": "none", "formation_energy_with_spin_orbit_eV_per_atom": -1.693, "band_gap_with_spin_orbit_eV": 2.06, "least_direct_gap_with_spin_orbit_eV": 2.06, "dimensions_of_bonding": 3, "is_polar": true, "nearest_neighbours_Å": {"Sn–F": 1.97, "Sn–Br": 2.62, "Cs–Br": 3.75}, "neighbours": {"Cs": "10 Br (4 at 3.75 and 6 at 3.78 Å) and 2 F at 3.84 Å [CsBr₁₀F₂ cuboctahedron]", "Sn": "1 F at 1.97 Å and 5 Br at 2.62 Å [SnFBr₅ octahedron]", "Br1": "1 Sn at 2.62 Å and 4 Cs at 3.78 Å", "Br2": "1 Sn at 2.62 Å and 4 Cs (2 at 3.75 and 2 at 3.78 Å)", "F": "1 Sn at 1.97 Å and 4 Cs at 3.84 Å"}, "lowest_mixture_of_other_formulas": [{"formula": "Cs2SnBr6", "space_group": "Fm-3m", "share_of_atoms": 0.833, "formation_energy_eV_per_atom": -1.459, "structure_is_from": "the Materials Project"}, {"formula": "Cs2SnF6", "space_group": "P-3m1", "share_of_atoms": 0.167, "formation_energy_eV_per_atom": -3.072, "structure_is_from": "the Materials Project"}], "energy_above_that_mixture_meV_per_atom": 31}, "structure": {"cell": {"a": 7.557, "c": 10.624}, "sites": [["Cs", "4b", 0, 0.5, 0], ["Sn", "2a", 0, 0, 0.2497], ["Br", "2a", 0, 0, 0.0033], ["Br", "8c", 0.2449, 0.2449, 0.252], ["F", "2a", 0, 0, 0.4355]], "relaxed_in": "r²SCAN+rVV10", "before_relaxation": {"source": "a calculated one from the Alexandria database", "space_group": "I4mm", "cell": {"a": 7.818, "c": 11.157}, "sites": [["Cs", "4b", 0, 0.5, 0], ["Sn", "2a", 0, 0, 0.2494], ["Br", "2a", 0, 0, 0.012], ["Br", "8c", 0.2398, 0.2398, 0.2528], ["F", "2a", 0, 0, 0.4298]]}}, "notes_on_the_results": {"notes": ["No moments survive from a start with parallel spins.", "The band gap is direct, at Γ."], "on_the_method": {"known_error": "On compounds with a large volume per atom in our tests, it missed measured formation enthalpies by 0.06 eV per atom and volumes by 1.7% on average. Its competing phases and elements may have used any of our builds. Put on one zero, their energies agreed within 0.13 meV per atom in nine of ten, but about one magnetic run in fifty ended in another state."}}, "run_times": {"relaxation_and_ground_state": ["The learned potential PET-MAD, first guess at the structure, which DFT may not use (9 atoms): 10 s on 4 vCPUs (Intel Xeon).", "r²SCAN+rVV10 single point, 3 runs (9 atoms): from 10 s (3×3×3 k-mesh) to 13 s (3×3×3 k-mesh, spin-polarised) on 4 vCPUs (Intel Xeon), summing to 35 s.", "r²SCAN+rVV10 relaxation (9 atoms, 3×3×3 k-mesh, 7 steps): 25 s on 4 vCPUs (Intel Xeon).", "r²SCAN+rVV10 single point with band energies, 2 runs (9 atoms, 3×3×3 k-mesh): 7 s (bands at 3 k-points) and 20 s (bands at 37 k-points) on 4 vCPUs (Intel Xeon).", "r²SCAN+rVV10+SOC single point with band energies (9 atoms, 3×3×3 k-mesh, bands at 9 k-points): 6 s on 16 vCPUs (AMD EPYC).", "Together these used 8.1 vCPU-minutes."]}}